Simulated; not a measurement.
{"subject": "A step of wet etching: the Si–Si bond of Si(SiH₃)₂F–SiH₃, attacked in water by OH⁻, with 3 further water molecules", "context": "The cluster is a free molecule that stands for one site of silicon, with no lattice to hold it. The etchant is met in TMAH, KOH and ammonia baths. Clusters and etchants are crossed systematically, so this needn't be a workable etch, and one step's rate isn't a film's etch rate.", "cluster_smiles": "F[Si:1]([SiH3])([SiH3])[SiH3:2]", "etchant_smiles": "[OH-:3]", "numbered_atoms": "1 is the centre, 2 leaves it, and 3 or an atom like it attacks. Protons on N, O, S and halogens are free to move, so the names are of the starting forms.", "total_charge": -1, "method": {"search": "A learned potential (OrbMol-v2), with a correction for the solvent that we fitted to DFT, searched at random for the complexes, intermediates and saddles, with protons passing directly or by way of the other molecules. It kept only paths on which the named etchant breaks the named bond, though a water may bind the centre too, and which leave the cluster's other bonds whole. So an attack by another of the molecules, on another bond or on a capping group may be faster. Most of that search ran on a quicker network that we taught to copy the potential, which then refined the lowest. All structures are closed shells, so no path by way of radicals, or of the solid's own electrons and holes, was searched.", "structures_and_vibrations": "B3LYP-D4 in PySCF, in a C-PCM continuum of water with SMD's radii (but at least 2 Å for metals), then converged the lowest candidates, followed each saddle downhill to both its ends by relaxations in short steps, and gave the vibrations, by differences of its forces. Its basis is def2-SVP on H to F, and def2-TZVP on heavier atoms without the main groups' f functions, with diffuse functions on N, chalcogens and halogens. Every structure, vibration and energy here is from DFT or beyond. ", "energies": "Final energies are single points by PySCF, in the def2-TZVPD basis with density fitting, in SMD's continuum of water at 25 °C, with SMD18's radii for Br and I and at least 2 Å for each metal. Elements past Kr have def2's scalar-relativistic core potentials, and there is no other relativity, no spin–orbit coupling and no counterpoise correction. The second continuum is C-PCM, with 1.2 times the van der Waals radii (1.32 Å for H, and at least 2.4 Å for metals) and no surface tensions. The values in a vacuum are on the same structures. There most ions with two or more negative charges don't bind their last electrons, which only the basis holds in. CCSD(T) is a composite estimate of its basis limit in a vacuum, with ωB97M-V's solvation energy added: Hartree–Fock in quadruple zeta, MP2's correlation extrapolated from triple and quadruple zeta (both by PySCF), and Psi4's DLPNO-CCSD(T) less its local MP2 in triple zeta, with its normal cut-offs, but for a tight one on pairs and looser ones on triples. The bases are jun-cc-pV(n+d)Z for H, B to F and Al to Cl, cc-pwCVnZ for the d block, and aug-cc-pwCVnZ less its highest diffuse shell for the heavier p block, with core potentials from Cu on. The d block's outer cores and the heavier p block's d shells are correlated, and other cores are frozen. On 14 small reactions of ours, the local approximation was 0.014 eV (0.6% of their mean size) from canonical CCSD(T) on average, and at most 0.04 eV (3%), and bound every complex a little too weakly.", "charges_and_bond_orders": "Charges, Wiberg's bond orders (both in intrinsic atomic orbitals) and frontier levels are ωB97M-V's in SMD. Atoms are numbered by their lines in that point's own structure, and angles are in degrees.", "free_energies": "A free energy adds to each method's energy the zero-point and thermal terms of a rigid rotor and harmonic oscillator, with Grimme's free-rotor entropy for soft modes, at 1 mol/L. Each state is the lowest arrangement that was found for it, with no symmetry number or entropy of conformers, so values are for one bond. Changes of conformer and of hydrogen bonds, the moves of protons away from an intermediate's centre or within the reactants' and products' complexes, and a metal's uptake of water are all taken to be fast.", "barriers_and_rates": "The barrier is the largest rise in free energy along the path, from the separate reactants, their complex, or any intermediate that is reached before that rise's top. B3LYP-D4, with estimated thermal terms, judges which minima off the path are so reached. But where such a minimum seemed deep enough to raise the barrier, and its way in lay within about 30 kJ/mol of that top, ωB97M-V at 25 °C settles it for all methods. Every method's barrier is along the path that is lowest by ωB97M-V, which needn't be its own lowest. Rates are Eyring's, with no tunnelling or recrossing. The continuum is that of pure water at 25 °C at every temperature, which is a rough stand-in for a hot or concentrated bath, and its own entropy is counted in the energy. Bringing molecules together costs a gas's entropy here, so a barrier from the separate reactants probably grows too fast with temperature, by roughly 15 kJ/mol in 100 K, and these rates give no reliable activation energy."}, "known_errors": "These calculations missed their check against measurements, in every method. On 31 measured rates of molecules in water, ωB97M-V's barriers are 13 kJ/mol (17%) off on average, which is over a hundredfold in rate. It orders 49 of 53 clearly different pairs of molecules' rates rightly, but its differences are about as far off as the measured ones are large. Against 19 etch rates of Si, Ge and their compounds, each taken as one site's barrier, it's 27 kJ/mol (30%) off, and orders only 16 of 21 clear pairs rightly, so it doesn't predict selectivities. Its 22 activation energies are 30 kJ/mol (51%) too low on average. No molecule tested an oxidation, fluoride's attack on Si, or any bond of Si or Ge but Si–O, and nothing tested HfO₂, ZrO₂, a low-k film or any III–V compound but AlN. For Si–Si and Si–H bonds, ωB97M-V's barriers are 4 kJ/mol (5%) off on average against five etch rates of silicon, in baths with no oxidant. Water's own path also runs in such a bath, so a barrier above water's doesn't mean that this etchant slows the step. In our own tests, three new searches in place of the one, with an earlier and less thorough way of following them up, moved 102 barriers by 4 kJ/mol (6%) on average, 13 of them by over 10, and by at most 26. Converging and vibrating the structures again in a triple-zeta basis on every atom moved 21 smaller cases' barriers by 1.2 kJ/mol (1.4%) on average, and by at most 4. The forces leave out the grid's response. Adding it, on a finer grid, moved 34 structures' free energies by 0.3 kJ/mol on average (0.4% of a typical barrier), and by at most 3.", "separate_reactants": {"about": "The zero of every level is the cluster alone at 1 mol/L, and the etchant together with its waters at 1 mol/L, each in the continuum.", "cluster": {"centre": "Si2", "centre's_charge": 0.55, "centre's_neighbours": [{"atoms": "Si2–Si5", "group": "SiH₃, which leaves", "length_ang": 2.353, "bond_order": 0.97, "charge": 0.38}, {"atoms": "Si2–F1", "group": "F", "length_ang": 1.655, "bond_order": 0.59, "charge": -0.59, "hydrogen_bonds_accepted": 0, "angle_from_the_leaving_atom": 108}, {"atoms": "Si2–Si3", "group": "SiH₃", "length_ang": 2.353, "bond_order": 0.97, "charge": 0.38, "angle_from_the_leaving_atom": 111}, {"atoms": "Si2–Si4", "group": "SiH₃", "length_ang": 2.353, "bond_order": 0.97, "charge": 0.38, "angle_from_the_leaving_atom": 111}], "highest_filled_eV": -9.659, "lowest_empty_eV": 0.557}, "etchant_with_its_waters": {"molecules": "OH⁻ + 3 H₂O", "highest_filled_eV": -9.85}}, "mechanism": "associative: the centre takes a new group, and the bond breaks afterwards", "lowest_path_found": [{"point": "the reactants' complex", "molecules": "Si₄H₉F + OH⁻ + 3 H₂O", "free_energy_at_25_C_kJ_per_mol": {"ωB97M-V": 16.3, "PBE0-D3(BJ)": 22.3, "r²SCAN-D4": 19.1, "LC-ωPBE-D3(BJ)": 20.1, "CCSD(T)": 24.9, "ωB97M-V in C-PCM": 15.7}, "energy_without_thermal_terms_by_ωB97M-V_kJ_per_mol": -40.4, "centre": "Si2", "centre's_charge": 0.55, "centre's_neighbours": [{"atoms": "Si2–Si5", "group": "SiH₃, which leaves", "length_ang": 2.347, "bond_order": 0.97, "charge": 0.39}, {"atoms": "Si2–F1", "group": "F", "length_ang": 1.687, "bond_order": 0.52, "charge": -0.63, "hydrogen_bonds_accepted": 0, "angle_from_the_leaving_atom": 103}, {"atoms": "Si2–Si3", "group": "SiH₃", "length_ang": 2.349, "bond_order": 0.97, "charge": 0.39, "angle_from_the_leaving_atom": 114}, {"atoms": "Si2–Si4", "group": "SiH₃", "length_ang": 2.344, "bond_order": 0.97, "charge": 0.39, "angle_from_the_leaving_atom": 115}], "imaginary_modes_counted_as_real_per_cm": ["19i", "4i"]}, {"point": "saddle 1", "what": "Between the two ends of its descents, Si2–O8 forms and H23 moves from O8 to O9.", "unstable_mode_per_cm": "190i", "that_mode_mostly_changes": ["O9–H23", "O8–H23"], "free_energy_at_25_C_kJ_per_mol": {"ωB97M-V": 16.3, "PBE0-D3(BJ)": 21.3, "r²SCAN-D4": 17.8, "LC-ωPBE-D3(BJ)": 19.3, "CCSD(T)": 26.9, "ωB97M-V in C-PCM": 14.5}, "energy_without_thermal_terms_by_ωB97M-V_kJ_per_mol": -41.3, "note": "By ωB97M-V, with the thermal terms, it lies under a neighbouring minimum, and so is no barrier from that side.", "centre": "Si2", "centre's_charge": 0.55, "centre's_neighbours": [{"atoms": "Si2–Si5", "group": "SiH₃, which leaves", "length_ang": 2.343, "bond_order": 0.97, "charge": 0.39}, {"atoms": "Si2–F1", "group": "F", "length_ang": 1.711, "bond_order": 0.48, "charge": -0.65, "hydrogen_bonds_accepted": 0, "angle_from_the_leaving_atom": 100}, {"atoms": "Si2–Si3", "group": "SiH₃", "length_ang": 2.348, "bond_order": 0.96, "charge": 0.38, "angle_from_the_leaving_atom": 116}, {"atoms": "Si2–Si4", "group": "SiH₃", "length_ang": 2.341, "bond_order": 0.97, "charge": 0.39, "angle_from_the_leaving_atom": 118}, {"atoms": "Si2–O8", "group": "OH₂", "length_ang": 2.324, "bond_order": 0.2, "charge": -0.82, "hydrogen_bonds_accepted": 0, "angle_from_the_leaving_atom": 79}], "other_changing_bonds": [{"atoms": "O8–H23", "length_ang": 1.114, "bond_order": 0.53}, {"atoms": "O9–H23", "length_ang": 1.339, "bond_order": 0.33}]}, {"point": "intermediate 1", "what": "an adduct", "molecules": "Si₄H₁₀OF⁻ + 3 H₂O", "free_energy_at_25_C_kJ_per_mol": {"ωB97M-V": -14.5, "PBE0-D3(BJ)": -2.8, "r²SCAN-D4": -6.4, "LC-ωPBE-D3(BJ)": -7.2, "CCSD(T)": -4.5, "ωB97M-V in C-PCM": -20.2}, "energy_without_thermal_terms_by_ωB97M-V_kJ_per_mol": -88.3, "centre": "Si2", "centre's_charge": 0.6, "centre's_neighbours": [{"atoms": "Si2–Si5", "group": "SiH₃, which leaves", "length_ang": 2.351, "bond_order": 0.95, "charge": 0.35}, {"atoms": "Si2–F1", "group": "F", "length_ang": 1.864, "bond_order": 0.35, "charge": -0.69, "hydrogen_bonds_accepted": 0, "angle_from_the_leaving_atom": 86}, {"atoms": "Si2–Si3", "group": "SiH₃", "length_ang": 2.349, "bond_order": 0.95, "charge": 0.36, "angle_from_the_leaving_atom": 120}, {"atoms": "Si2–Si4", "group": "SiH₃", "length_ang": 2.352, "bond_order": 0.95, "charge": 0.35, "angle_from_the_leaving_atom": 120}, {"atoms": "Si2–O6", "group": "OH", "length_ang": 1.851, "bond_order": 0.47, "charge": -0.87, "hydrogen_bonds_accepted": 2, "angle_from_the_leaving_atom": 95}]}, {"point": "held point 1", "what": "No lower saddle was found for this part, in which Si2–Si5 breaks. In its place this is the structure relaxed with Si2–Si5 held apart, from which DFT falls to the bonded side when it's let go.", "force_left_on_that_bond_eV_per_ang": 0.07, "free_energy_at_25_C_kJ_per_mol": {"ωB97M-V": 11.7, "PBE0-D3(BJ)": 21.4, "r²SCAN-D4": 17.6, "LC-ωPBE-D3(BJ)": 33.9, "CCSD(T)": 22.3, "ωB97M-V in C-PCM": 3.6}, "energy_without_thermal_terms_by_ωB97M-V_kJ_per_mol": -58.8, "centre": "Si2", "centre's_charge": 1.11, "centre's_neighbours": [{"atoms": "Si2–Si5", "group": "SiH₃, which leaves", "length_ang": 3.818, "bond_order": 0.07, "charge": -0.28}, {"atoms": "Si2–F1", "group": "F", "length_ang": 1.65, "bond_order": 0.58, "charge": -0.6, "hydrogen_bonds_accepted": 0, "angle_from_the_leaving_atom": 165}, {"atoms": "Si2–Si3", "group": "SiH₃", "length_ang": 2.361, "bond_order": 0.93, "charge": 0.31, "angle_from_the_leaving_atom": 72}, {"atoms": "Si2–Si4", "group": "SiH₃", "length_ang": 2.357, "bond_order": 0.93, "charge": 0.32, "angle_from_the_leaving_atom": 67}, {"atoms": "Si2–O6", "group": "OH", "length_ang": 1.652, "bond_order": 0.76, "charge": -0.91, "hydrogen_bonds_accepted": 1, "angle_from_the_leaving_atom": 93}]}, {"point": "intermediate 2", "what": "an intermediate with the bond broken and a new group on the centre", "molecules": "Si₃H₇OF + SiH₃⁻ + 3 H₂O", "free_energy_at_25_C_kJ_per_mol": {"ωB97M-V": 3.8, "PBE0-D3(BJ)": 11.9, "r²SCAN-D4": 7.5, "LC-ωPBE-D3(BJ)": 23.2, "CCSD(T)": 11.4, "ωB97M-V in C-PCM": 0.1}, "energy_without_thermal_terms_by_ωB97M-V_kJ_per_mol": -58.6, "centre": "Si2", "centre's_charge": 1.1, "centre's_neighbours": [{"atoms": "Si2–Si5", "group": "SiH₃, which leaves", "length_ang": 4.085, "bond_order": 0, "charge": -0.23}, {"atoms": "Si2–F1", "group": "F", "length_ang": 1.647, "bond_order": 0.58, "charge": -0.6, "hydrogen_bonds_accepted": 0, "angle_from_the_leaving_atom": 103}, {"atoms": "Si2–Si3", "group": "SiH₃", "length_ang": 2.353, "bond_order": 0.94, "charge": 0.34, "angle_from_the_leaving_atom": 147}, {"atoms": "Si2–Si4", "group": "SiH₃", "length_ang": 2.359, "bond_order": 0.93, "charge": 0.32, "angle_from_the_leaving_atom": 69}, {"atoms": "Si2–O6", "group": "OH", "length_ang": 1.642, "bond_order": 0.81, "charge": -0.89, "hydrogen_bonds_accepted": 1, "angle_from_the_leaving_atom": 47}]}, {"point": "saddle 2", "what": "Between the two ends of its descents, H19 moves from O6 to Si5.", "unstable_mode_per_cm": "902i", "that_mode_mostly_changes": ["O6–H19", "Si5–H19"], "free_energy_at_25_C_kJ_per_mol": {"ωB97M-V": 5.7, "PBE0-D3(BJ)": 16.6, "r²SCAN-D4": 4.8, "LC-ωPBE-D3(BJ)": 25.9, "CCSD(T)": 17.3, "ωB97M-V in C-PCM": -0.8}, "energy_without_thermal_terms_by_ωB97M-V_kJ_per_mol": -53.0, "centre": "Si2", "centre's_charge": 1.1, "centre's_neighbours": [{"atoms": "Si2–Si5", "group": "SiH₃, which leaves", "length_ang": 4.014, "bond_order": 0, "charge": -0.06}, {"atoms": "Si2–F1", "group": "F", "length_ang": 1.659, "bond_order": 0.56, "charge": -0.61, "hydrogen_bonds_accepted": 0, "angle_from_the_leaving_atom": 109}, {"atoms": "Si2–Si3", "group": "SiH₃", "length_ang": 2.355, "bond_order": 0.94, "charge": 0.34, "angle_from_the_leaving_atom": 144}, {"atoms": "Si2–Si4", "group": "SiH₃", "length_ang": 2.362, "bond_order": 0.92, "charge": 0.3, "angle_from_the_leaving_atom": 70}, {"atoms": "Si2–O6", "group": "OH", "length_ang": 1.628, "bond_order": 0.86, "charge": -0.95, "hydrogen_bonds_accepted": 1, "angle_from_the_leaving_atom": 45}], "other_changing_bonds": [{"atoms": "Si5–H19", "length_ang": 1.901, "bond_order": 0.47}, {"atoms": "O6–H19", "length_ang": 1.175, "bond_order": 0.45}]}, {"point": "the products' complex", "molecules": "Si₃H₆OF⁻ + SiH₄ + 3 H₂O", "free_energy_at_25_C_kJ_per_mol": {"ωB97M-V": -107.2, "PBE0-D3(BJ)": -84.5, "r²SCAN-D4": -99.5, "LC-ωPBE-D3(BJ)": -90.6, "CCSD(T)": -102.6, "ωB97M-V in C-PCM": -107.8}, "energy_without_thermal_terms_by_ωB97M-V_kJ_per_mol": -167.7, "centre": "Si2", "centre's_charge": 1.14, "centre's_neighbours": [{"atoms": "Si2–Si5", "group": "SiH₄, which leaves", "length_ang": 4.491, "bond_order": 0, "charge": 0.56}, {"atoms": "Si2–F1", "group": "F", "length_ang": 1.662, "bond_order": 0.55, "charge": -0.61, "hydrogen_bonds_accepted": 0}, {"atoms": "Si2–Si3", "group": "SiH₃", "length_ang": 2.367, "bond_order": 0.9, "charge": 0.28}, {"atoms": "Si2–Si4", "group": "SiH₃", "length_ang": 2.368, "bond_order": 0.9, "charge": 0.27}, {"atoms": "Si2–O7", "group": "O", "length_ang": 1.589, "bond_order": 1.0, "charge": -1.06, "hydrogen_bonds_accepted": 2}]}], "barrier": {"at_25_C_kJ_per_mol": {"ωB97M-V": 26.2, "PBE0-D3(BJ)": 24.2, "r²SCAN-D4": 24.0, "LC-ωPBE-D3(BJ)": 41.1, "CCSD(T)": 26.9, "ωB97M-V in C-PCM": 23.8}, "range_over_the_methods_kJ_per_mol": 17.3, "that_range_as_percent_of_ωB97M-V's_barrier": 66, "by_ωB97M-V_it_runs": "from intermediate 1 to held point 1", "its_parts_by_ωB97M-V_kJ_per_mol": {"energy_in_a_vacuum": 15.5, "the_continuum": 14.0, "zero_point_energy": -4.9, "thermal_enthalpy": -2.3, "minus_T_times_entropy": 4.0}, "the_same_rise_by_the_structures'_B3LYP-D4_kJ_per_mol": 32.8}, "rates": [{"celsius": 25, "barrier_by_ωB97M-V_kJ_per_mol": 26.2, "log10_of_the_rate_per_second_with_1_mol_per_L_of_etchant": {"ωB97M-V": 8.2, "PBE0-D3(BJ)": 8.5, "r²SCAN-D4": 8.6, "LC-ωPBE-D3(BJ)": 5.6, "CCSD(T)": 8.1, "ωB97M-V in C-PCM": 8.6}}, {"celsius": 80, "barrier_by_ωB97M-V_kJ_per_mol": 26.5, "log10_of_the_rate_per_second_with_1_mol_per_L_of_etchant": {"ωB97M-V": 8.9, "PBE0-D3(BJ)": 8.1, "r²SCAN-D4": 8.7, "LC-ωPBE-D3(BJ)": 6.3, "CCSD(T)": 7.4, "ωB97M-V in C-PCM": 9.2}}], "another_path": {"mechanism": "associative: the centre takes a new group, and the bond breaks afterwards", "points": ["the reactants' complex", "saddle 1", "intermediate 1", {"point": "saddle 3", "what": "Between the two ends of its descents, Si2–Si5 breaks and H19 moves from O6 to Si5.", "unstable_mode_per_cm": "55i", "that_mode_mostly_changes": ["Si2–Si5", "Si5–H19"], "free_energy_at_25_C_kJ_per_mol": {"ωB97M-V": 14.7, "PBE0-D3(BJ)": 25.5, "r²SCAN-D4": 22.9, "LC-ωPBE-D3(BJ)": 36.5, "CCSD(T)": 21.1, "ωB97M-V in C-PCM": 7.8}, "energy_without_thermal_terms_by_ωB97M-V_kJ_per_mol": -44.9, "centre": "Si2", "centre's_charge": 1.1, "centre's_neighbours": [{"atoms": "Si2–Si5", "group": "SiH₃, which leaves", "length_ang": 3.691, "bond_order": 0.07, "charge": -0.27}, {"atoms": "Si2–F1", "group": "F", "length_ang": 1.641, "bond_order": 0.61, "charge": -0.59, "hydrogen_bonds_accepted": 0, "angle_from_the_leaving_atom": 162}, {"atoms": "Si2–Si3", "group": "SiH₃", "length_ang": 2.359, "bond_order": 0.93, "charge": 0.33, "angle_from_the_leaving_atom": 87}, {"atoms": "Si2–Si4", "group": "SiH₃", "length_ang": 2.356, "bond_order": 0.93, "charge": 0.33, "angle_from_the_leaving_atom": 75}, {"atoms": "Si2–O6", "group": "OH", "length_ang": 1.667, "bond_order": 0.71, "charge": -0.88, "hydrogen_bonds_accepted": 2, "angle_from_the_leaving_atom": 62}], "other_changing_bonds": [{"atoms": "Si5–H19", "length_ang": 2.299, "bond_order": 0.17}]}, "the products' complex"], "barrier_at_25_C_kJ_per_mol": {"ωB97M-V": 29.2, "PBE0-D3(BJ)": 28.3, "r²SCAN-D4": 29.3, "LC-ωPBE-D3(BJ)": 43.7, "CCSD(T)": 26.9, "ωB97M-V in C-PCM": 28.0}}, "net_reaction": {"about": "That bond's reaction with the neutral reagent, between separate molecules in the continuum with no explicit water, each at 1 mol/L but for water, which is pure. Against eight measured equilibria, ωB97M-V's net reactions are 28 kJ/mol (109%) too favourable for the four in which HF replaces a borate's OH, and 6 (47%) off on average for the rest.", "smiles": "F[Si]([SiH3])([SiH3])[SiH3] + O >> O[Si](F)([SiH3])[SiH3] + [SiH4]", "free_energy_at_25_C_kJ_per_mol": {"ωB97M-V": -101.8, "PBE0-D3(BJ)": -79.6, "r²SCAN-D4": -94.0, "LC-ωPBE-D3(BJ)": -87.3, "CCSD(T)": -95.5, "ωB97M-V in C-PCM": -106.1}, "energy_without_thermal_terms_by_ωB97M-V_kJ_per_mol": -86.4}, "starts_in_the_search": 8643, "doubts": ["Some of these results are doubtful; see the notes after them."], "series": ["Si–SiH₃, with F or SiH₃ on the centre, in which what changes is the number of SiH₃ groups on the centre", "MF with three M′H₃ groups, one of which leaves, in which what changes is the elements M and M′", "Si(SiH₃)₂F–SiH₃ with each etchant"], "structures_ang": {"the separate cluster": ["F -0.665 1.652 -1.387", "Si -0.177 0.442 -0.370", "Si -0.262 -1.583 -1.567", "Si 2.020 0.928 0.317", "Si -1.659 0.408 1.457", "H 0.639 -1.534 -2.748", "H 0.185 -2.668 -0.656", "H -1.647 -1.870 -2.024", "H 2.937 0.975 -0.852", "H 2.462 -0.149 1.241", "H 2.073 2.232 1.028", "H -1.228 -0.676 2.378", "H -1.630 1.705 2.182", "H -3.047 0.138 1.001"], "the reactants' complex": ["F -1.324 -1.489 -2.933", "Si -1.089 -0.834 -1.396", "Si 1.046 -1.632 -0.826", "Si -1.251 1.474 -1.772", "Si -2.834 -1.778 -0.143", "O 2.765 2.482 -0.178", "O 2.687 -0.699 2.718", "O -0.772 0.142 0.923", "O 1.344 1.301 1.678", "H 1.031 -2.325 0.489", "H 1.510 -2.608 -1.852", "H 2.040 -0.531 -0.764", "H -2.322 2.078 -0.936", "H -1.578 1.759 -3.198", "H 0.029 2.161 -1.460", "H -2.307 -2.700 0.898", "H -3.751 -2.562 -1.018", "H -3.642 -0.727 0.532", "H 2.157 2.607 -0.920", "H 2.160 0.074 2.325", "H 2.201 -1.490 2.441", "H -1.509 0.679 1.248", "H 0.094 0.647 1.233", "H 2.201 2.037 0.539", "H 1.114 1.935 2.372"], "saddle 1": ["F -1.318 -1.491 -2.786", "Si -1.081 -0.794 -1.242", "Si 1.047 -1.659 -0.757", "Si -1.244 1.477 -1.788", "Si -2.863 -1.762 -0.067", "O 2.787 2.405 -0.270", "O 2.710 -0.586 2.770", "O -0.774 0.137 0.865", "O 1.269 1.290 1.581", "H 1.425 -2.696 -1.759", "H 2.091 -0.602 -0.792", "H 1.086 -2.294 0.588", "H -2.289 2.146 -0.965", "H -1.599 1.688 -3.221", "H 0.043 2.180 -1.541", "H -2.363 -2.696 0.978", "H -3.766 -2.536 -0.965", "H -3.686 -0.723 0.611", "H 2.216 2.506 -1.046", "H 2.156 0.128 2.325", "H 2.328 -1.419 2.457", "H -1.518 0.672 1.179", "H 0.144 0.682 1.184", "H 2.189 1.989 0.428", "H 1.010 1.958 2.233"], "intermediate 1": ["F 3.053 -0.310 -0.489", "Si 1.293 -0.244 0.119", "Si 0.807 0.574 -2.029", "Si 2.081 1.244 1.761", "Si 1.501 -2.561 0.459", "O -0.482 -0.149 0.636", "O -2.240 -1.453 -0.937", "O -1.670 2.256 0.366", "O -3.707 0.962 -1.111", "H 1.229 -0.409 -3.069", "H -0.624 0.893 -2.293", "H 1.582 1.821 -2.298", "H 1.069 1.600 2.800", "H 3.267 0.699 2.485", "H 2.526 2.529 1.146", "H 0.327 -3.190 1.133", "H 1.678 -3.277 -0.839", "H 2.699 -2.895 1.282", "H -0.643 -0.444 1.546", "H -1.582 -1.021 -0.327", "H -2.656 -2.148 -0.406", "H -1.211 1.385 0.518", "H -1.934 2.559 1.247", "H -3.070 1.506 -0.598", "H -3.293 0.071 -1.102"], "held point 1": ["F 2.148 2.329 -1.051", "Si 0.839 1.424 -0.616", "Si 0.965 1.341 1.740", "Si -1.013 2.470 -1.633", "Si -2.522 0.202 0.722", "O 1.208 -0.031 -1.305", "O 2.724 -1.770 0.251", "O -0.761 -1.766 -1.370", "O 0.576 -3.497 0.348", "H 0.498 0.043 2.285", "H 2.390 1.521 2.143", "H 0.183 2.444 2.354", "H -1.973 3.002 -0.635", "H -0.521 3.631 -2.436", "H -1.708 1.550 -2.569", "H -2.992 -0.885 1.688", "H -3.898 0.645 0.234", "H -2.318 1.299 1.756", "H 0.464 -0.705 -1.411", "H 2.311 -1.124 -0.367", "H 3.498 -2.114 -0.220", "H -1.311 -1.171 -0.785", "H -0.383 -2.438 -0.753", "H 0.208 -3.465 1.244", "H 1.388 -2.934 0.385"], "intermediate 2": ["F 1.747 2.278 1.372", "Si 0.820 1.396 0.336", "Si -0.831 2.868 -0.466", "Si 2.315 0.549 -1.280", "Si 1.875 -2.456 1.196", "O 0.089 0.207 1.201", "O -2.616 0.039 1.589", "O -2.936 -0.647 -1.044", "O -0.729 -2.348 -1.211", "H -0.195 4.074 -1.056", "H -1.634 2.189 -1.517", "H -1.737 3.289 0.636", "H 1.620 -0.404 -2.180", "H 2.814 1.689 -2.098", "H 3.483 -0.119 -0.651", "H 3.165 -2.080 1.907", "H 2.482 -3.130 -0.024", "H 1.527 -3.701 1.995", "H 0.578 -0.715 1.202", "H -1.633 0.122 1.539", "H -2.929 0.917 1.854", "H -2.896 -0.334 -0.107", "H -2.772 0.146 -1.577", "H -0.122 -2.109 -0.483", "H -1.483 -1.719 -1.132"], "saddle 2": ["F 0.932 2.716 1.614", "Si 0.310 1.574 0.584", "Si -1.317 2.734 -0.662", "Si 2.213 0.815 -0.592", "Si 1.401 -2.060 1.892", "O -0.381 0.412 1.491", "O -1.052 -2.287 -0.942", "O -0.497 0.126 -2.202", "O -2.661 -0.860 0.794", "H -1.753 3.939 0.102", "H -0.787 3.209 -1.966", "H -2.524 1.901 -0.899", "H 2.150 -0.620 -0.965", "H 2.389 1.614 -1.837", "H 3.440 1.015 0.231", "H 1.284 -2.966 3.100", "H 2.904 -1.911 1.801", "H 1.178 -3.077 0.784", "H 0.301 -0.520 1.711", "H -1.688 -1.860 -0.316", "H -0.299 -2.545 -0.383", "H -0.627 -0.764 -1.798", "H 0.168 -0.014 -2.892", "H -3.206 -0.252 0.272", "H -1.879 -0.318 1.080"], "the products' complex": ["F -1.375 1.577 -2.861", "Si -0.795 0.547 -1.693", "Si -2.253 -1.314 -1.816", "Si 1.378 0.003 -2.463", "Si 1.655 -1.657 1.358", "O -1.918 0.188 1.872", "O -0.811 1.248 -0.268", "O 1.186 2.450 0.930", "O 0.209 1.342 3.329", "H -1.834 -2.379 -0.863", "H -3.652 -0.928 -1.475", "H -2.270 -1.917 -3.179", "H 2.345 1.113 -2.234", "H 1.386 -0.315 -3.919", "H 1.897 -1.198 -1.750", "H 2.276 -0.348 1.054", "H 1.605 -1.857 2.828", "H 2.466 -2.741 0.748", "H -1.522 0.561 1.026", "H -1.777 -0.768 1.810", "H 0.281 -1.704 0.806", "H 1.024 3.402 0.860", "H 0.433 2.018 0.417", "H -0.565 0.890 2.925", "H 0.630 1.786 2.558"], "saddle 3": ["F 1.404 -0.872 1.721", "Si 0.959 -0.811 0.142", "Si 2.686 0.310 -1.009", "Si 0.530 -3.014 -0.575", "Si -1.050 -0.460 -2.934", "O -0.428 0.109 0.225", "O -2.220 -0.225 2.415", "O -0.233 2.728 1.156", "O -1.425 2.227 3.583", "H 2.461 1.779 -0.966", "H 4.003 0.012 -0.382", "H 2.727 -0.134 -2.425", "H 0.806 -3.138 -2.028", "H 1.418 -3.967 0.150", "H -0.883 -3.389 -0.306", "H -1.862 0.546 -3.744", "H -1.818 -1.715 -3.330", "H 0.112 -0.615 -3.905", "H -0.832 0.076 -0.710", "H -1.650 -0.176 1.621", "H -2.015 0.607 2.894", "H 0.714 2.936 1.184", "H -0.281 1.822 0.774", "H -2.146 2.863 3.701", "H -0.976 2.501 2.745"]}, "notes_on_the_results": {"doubts": ["The highest point of the climb is held point 1, and no saddle, so the barrier is only a rough one."]}, "run_times": ["search by a learned potential (OrbMol-v2) plus a model of solvation (25 atoms): 578 s on 32 vCPUs (AMD EPYC).", "convergence of saddles, with the descents to their ends, by B3LYP-D4 in C-PCM water, in PySCF, 4 runs (25 atoms): 575 to 591 s each on 8 vCPUs (AMD EPYC, Intel Xeon).", "relaxation of the lowest candidates by B3LYP-D4 in C-PCM water, in PySCF, 4 runs (25 atoms): 317 to 788 s each on 8 vCPUs (AMD EPYC, Intel Xeon).", "vibrations by B3LYP-D4 in C-PCM water, in PySCF, 9 runs (14 to 25 atoms): 146 to 957 s each on 16 vCPUs (AMD EPYC, Intel Xeon).", "search by a learned potential (OrbMol-v2) plus a model of solvation, 3 runs (11 to 14 atoms): 19 to 298 s each on 16 vCPUs (AMD EPYC, Intel Xeon).", "relaxation of the lowest candidates by B3LYP-D4 in C-PCM water, in PySCF, 5 runs (3 to 14 atoms): 15 to 141 s each on 4 vCPUs (AMD EPYC).", "vibrations by B3LYP-D4 in C-PCM water, in PySCF, 4 runs (3 to 12 atoms): 7 to 212 s each on 4 vCPUs (AMD EPYC).", "search by a learned potential (OrbMol-v2) plus a model of solvation, 2 runs (3 to 5 atoms): 10 to 16 s each on 4 vCPUs (AMD EPYC).", "def2-TZVPD single points in PySCF, in four functionals in SMD water, and in ωB97M-V also in C-PCM and a vacuum, 13 runs (3 to 25 atoms): 18 to 830 s each on 4 vCPUs (AMD EPYC, Intel Xeon)."]}